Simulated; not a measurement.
{"property": "binding of a point defect to a dislocation", "host": "GaN", "host_structure": "wurtzite", "dislocation": "threading mixed (a+c) dislocation", "burgers_vector": "1/3⟨11-23⟩, 6.08 Å long", "line": "[0001]", "glide_plane": "{1-100}", "form": "a bonding from a further search, split or spread over 8 Å", "defect": "Sc in place of Ga", "series": ["Substitutes for Ga, and its vacancy, at the threading mixed (a+c) dislocation in GaN, by defect", "Sc in place of Ga at the dislocations of GaN, by dislocation"], "definition": "The defect's energy in the perfect crystal less that at its best place found at the core, each over the same cell without it, so that a positive value means attraction. The defect is defined by the atoms added and removed, and may take any shape. The main value has the Fermi level at the middle of each method's own gap, and on each side the charge that HSE06 makes stable there, among those found. The cores' own bands keep their filling.", "cell": "A periodic cell of 672 atoms, 10.4 Å long along the line, has two straight dislocations of opposite sign. Each lies 17 Å from the nearest other, and the cell was strained to cancel its mean stress, except along the line. One dislocation takes the defect.", "method": "Plane-wave PAW DFT in our DFT code, at 0 K, with no vibrations or spin–orbit coupling. Every run has a cutoff of 330 eV (the middle of its fade, and below the program's default for many elements) and Gaussian smearing of 0.01 eV. r²SCAN relaxed the structures, at its own lattice. The values in HSE06 and a dielectric-dependent r²SCAN hybrid (18.4% exact exchange, which is 1/ε∞ in r²SCAN) are single points on those. Each supercell's energy follows our DFT code's search for lower electronic states, magnetic ones included. The reference is a perfect supercell of 672 atoms with the same length along the line. Forces are under 0.02 eV/Å, at the k-point (¼, ¼, ¼). Charged cells have Kumagai and Oba's correction, with r²SCAN's static permittivity (a mean of 9.9), and the two cells are aligned by the potential at the atoms farthest from the cores. A charge counts only where our own test finds its carriers bound to the defect, and not spread through the cell or along a core. A carrier that only a hybrid's own relaxation would trap is missed.", "search": "At the core the learned potential PET-MAD made 64 relaxations, from unlike sites and from random leaps. At each charge of the main search another learned potential relaxed 44 starts. DFT relaxed 16 structures: the lowest of those and some sites picked for their strain or bonding, and at other charges its own lowest and some with a bond opened. The perfect crystal was searched likewise, with 3 in DFT.", "known_errors": "This kind of calculation missed its small check against measurements. In Si, r²SCAN binds neutral O 44% and neutral B 90% more strongly than measured, and neutral Au 53% more weakly, though measurements average over sites. A weaker check of sites, mostly against images of nitride alloys, passed with 9 of 10: in eight cases in GaN, AlN and diamond (four from one experiment) r²SCAN puts the solute on the observed side of the core, as its size alone would, and in GaN it picks the dislocation that gathers more Al, but not the one that gathers more Mg. Binding energies in other hosts, and the charge levels, are unchecked. In 15 repeats, a cell with 1.8 times the atoms changed r²SCAN's binding by 0.025 eV (3%) on average, and by up to 0.08 eV (20%) for a charged dopant in GaAs. In 5, a longer line changed it by 0.016 eV (1%) on average. In 29 random cases, two searches from different seeds, one twice as wide and neither with exchanges of atoms, gave main values within 0.05 eV in 25. For a vacancy and an interstitial in SiC they differed by 0.6 and 0.7 eV (19 and 66%). In 6 cases the energy at some charge differed by over 0.1 eV, so the other charges and the levels are less sure. On 67 bindings in 14 semiconductors, r²SCAN in VASP differed by 0.024 eV (2%) on average, and at most by 0.18 eV (43%), for Cu in InP. That leaves out five in which VASP ended in another spin state, and those in which it gave no value. In 58 tests of r²SCAN, PBEsol and RPBE on small cells, these settings gave forces within 0.5% of those at 600 eV with the default cores.", "charge": {"at_the_core": 0, "in_the_perfect_crystal": 0}, "binding_energy_eV": {"dielectric-dependent r²SCAN hybrid": 1.4}, "charge_levels": {"about": "Transitions between the charges that count, in eV above the perfect crystal's valence edge, so with no shallow, hydrogen-like ones. HSE06 has only the charges that r²SCAN makes stable in or near its gap, at the core or in the crystal. The core's are given only within the window in which the clean core stays neutral, as judged by the clean array's bands and by opening or forming a bond to trap two carriers, with like trials of one.", "r²SCAN": {"crystal's_gap": 2.37, "in_the_perfect_crystal": "none found", "at_the_core": "none found"}, "HSE06": {"crystal's_gap": 3.21, "in_the_perfect_crystal": "none found", "at_the_core": "none found"}}, "structures_in_r²SCAN": {"about": "Of the main states. Atoms are given in Å from the guest, with z along the line, and at the core y normal to {1-100}. The crystal's nearest neighbours are 1.95 Å apart. A Löwdin charge depends on its basis, and suits only a comparison of the two places.", "clean_core": {"period_ang": 5.18, "in_5.18_ang_of_line": {"rings_of_3_4_5_or_7_atoms": {"4": 2}, "atoms_without_their_four_usual_neighbours": {"Ga bonded to 3 N": 2, "N bonded to 3 Ga": 2}}, "shortest_and_longest_bonds_ang": {"Ga–N": [1.84, 2.31]}, "least_and_greatest_bond_angle_deg": [81, 143]}, "at_the_core": {"ang_from_the_core's_middle": 3.1, "side": "away from the extra half-plane (stretched)", "clean_site's_Voronoi_volume_percent_over_the_crystal's": 9.9, "clean_site's_neighbours": {"N": 4}, "electron's_potential_energy_at_the_clean_site_over_the_far_atoms'_eV": -0.22, "nearest_atoms": "5 N at 2.09–2.34 Å", "ang_off_its_site": 0.31, "host_atoms_that_moved_over_0.3_bonds": 1, "Lowdin_charge_e": 1.27, "moment_added_to_the_cell_muB": 0.0, "atoms": ["Sc 0.00 0.00 0.00", "N -0.11 -0.39 2.05", "N 1.82 -1.13 -0.06", "N -1.76 -1.18 -0.69", "N -0.84 1.72 -1.34", "N 0.72 2.05 0.87", "Ga -0.65 1.58 2.10", "Ga 0.59 2.80 -0.89", "Ga 1.89 -1.22 -1.98", "Ga -1.76 -1.23 2.53", "N -0.27 -0.16 -3.33", "Ga -1.77 -1.13 -2.65", "Ga -1.66 -3.01 0.07", "Ga 1.63 -3.02 0.50", "Ga -3.47 -0.30 -0.28"]}, "in_the_perfect_crystal": {"nearest_atoms": "4 N at 2.06–2.07 Å", "ang_off_its_site": 0.04, "host_atoms_that_moved_over_0.3_bonds": 0, "Lowdin_charge_e": 1.21, "moment_added_to_the_cell_muB": 0.0, "relaxation_volume_from_the_cell's_pressure_ang3": 5.7, "atoms": ["Sc 0.00 0.00 0.00", "N 1.70 -0.98 -0.63", "N -1.70 -0.98 -0.63", "N 0.00 1.96 -0.63", "N 0.00 0.00 2.07", "N 0.00 0.00 -3.15", "Ga 1.62 -0.93 -2.57", "Ga -1.62 -0.93 -2.57", "Ga 0.00 1.87 -2.57", "Ga 1.62 -2.78 0.04", "Ga -1.62 -2.78 0.04", "Ga 3.22 -0.01 0.04", "Ga -3.22 -0.01 0.04", "Ga 1.60 2.79 0.04", "Ga -1.60 2.79 0.04", "Ga -1.60 -0.92 2.66", "Ga 1.60 -0.92 2.66", "Ga 0.00 1.85 2.66"]}}, "run_times": ["r²SCAN relaxation of the host alone in the dipole's cell, with a search for lower electronic states, in our DFT code (672 atoms): 1,044 s on 32 vCPUs (AMD EPYC).", "a search of a defect's sites and shapes, with the learned potential PET-MAD, 2 runs (672 atoms): 157 to 222 s each on 16 vCPUs (Intel Xeon).", "r²SCAN relaxation of the defect in the dipole's cell, with a search for lower electronic states, in our DFT code, 16 runs (672 atoms): 47 to 317 s each on one H100.", "relaxations with a learned potential, and not DFT, 8 runs (672 atoms): 6 to 18 s each on one shared H100.", "r²SCAN relaxation of the host after the guest has left, in the dipole's cell, with a search for lower electronic states, in our DFT code, 2 runs (672 atoms): 44 s each on one H100.", "HSE06 single point of the defect in the dipole's cell, with a search for lower electronic states, in our DFT code, 3 runs (672 atoms): 84 to 118 s each on one H100.", "HSE06 single point of the host alone in the dipole's cell, with a search for lower electronic states, in our DFT code (672 atoms): 86 s on one H100.", "r²SCAN relaxation of carriers that the clean core traps, in the dipole's cell, with a search for lower electronic states, in our DFT code, 10 runs (672 atoms): 954 to 6,471 s each on 32 vCPUs (AMD EPYC, Intel Xeon).", "r²SCAN relaxation of the host after the guest has left, in the dipole's cell, with a search for lower electronic states, in our DFT code (672 atoms): 1,127 s on 32 vCPUs (AMD EPYC).", "HSE06 single point of carriers that the clean core traps, in the dipole's cell, with a search for lower electronic states, in our DFT code, which lacked memory, which ended unfinished: 1,293 s on 60 vCPUs (Intel Xeon).", "HSE06 single point of carriers that the clean core traps, in the dipole's cell, with a search for lower electronic states, in our DFT code (672 atoms): 4,823 s on 32 vCPUs (Intel Xeon).", "dielectric-dependent r²SCAN hybrid single point of the defect in the dipole's cell, with a search for lower electronic states, in our DFT code (672 atoms): 110 s on one H100.", "dielectric-dependent r²SCAN hybrid single point of the host alone in the dipole's cell, with a search for lower electronic states, in our DFT code (672 atoms): 103 s on one H200.", "r²SCAN relaxation of the host alone in the perfect supercell, with a search for lower electronic states, in our DFT code (672 atoms): 531 s on 32 vCPUs (AMD EPYC).", "r²SCAN relaxation of the defect in the perfect supercell, with a search for lower electronic states, in our DFT code, 3 runs (672 atoms): 46 to 57 s each on one H100.", "HSE06 single point of the defect in the perfect supercell, with a search for lower electronic states, in our DFT code (672 atoms): 83 s on one H100.", "HSE06 single point of the host alone in the perfect supercell, with a search for lower electronic states, in our DFT code (672 atoms): 81 s on one H100.", "dielectric-dependent r²SCAN hybrid single point of the defect in the perfect supercell, with a search for lower electronic states, in our DFT code (672 atoms): 107 s on one H100.", "dielectric-dependent r²SCAN hybrid single point of the host alone in the perfect supercell, with a search for lower electronic states, in our DFT code (672 atoms): 99 s on one H200."]}